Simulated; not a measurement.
{"fragment": "O", "formula": "O", "covered_by": "C6H6*, 2 in the cell, or 1.2 a nm²", "abbreviations": {"C6H6": "benzene, C6H6"}, "face": "Mo(321)", "about": "Part of a network of reactions for the thermal atomic layer deposition of Mo on itself. The slab was cut from the crystal at rev-vdW-DF2's lattice (a = 3.149 Å), and is 8.2 Å thick, with its lowest 45% of atoms held. It has narrow (110) terraces, between close-packed steps. In rev-vdW-DF2's tests of this slab with Cl, CO and an adatom, a finer k-mesh than the energies' moved an energy of adsorption by up to 0.02 eV (0.9%), a wider cell (where the site was the same) by 0.010 eV (0.5%), and more held layers by 0.007 eV (0.4%), where the percentages are of those energies' mean size.", "method": "Plane-wave PAW DFT in our DFT code. rev-vdW-DF2 made the structures and vibrations, from starts that learned potentials proposed, and r²SCAN+rVV10, optB88-vdW and RPBE are single points on those structures. optB88-vdW is close kin to rev-vdW-DF2, so their agreement shows little. RPBE has no dispersion, so it binds large fragments too weakly, to the slab and to each other. A star marks what is adsorbed. Energies are electronic, with no zero-point energy unless they say so. PET-MAD ran with D3 dispersion. The slab is Mo99, with its lowest 45 atoms held, in a cell of 1.67 nm² by 25 Å, with a dipole correction. Its k-mesh is 2×2 shifted for structures and 2×2 shifted for energies, which are extrapolated from a Gaussian smearing of 0.2 eV. Each energy had a search for lower electronic states. rev-vdW-DF2's also tested for a magnet, and the other methods have spin only where it found one. In a bond or a structure the slab's atoms are marked (s) and the layer's (l), and z is from the slab's highest atom under the layer alone. Atoms count as bonded within 1.22 times the sum of their covalent radii plus 0.1 Å, and hollows of different stacking aren't told apart. Wavenumbers are with the slab held still, so by the reduced mass the stretch of a bond to one of its atoms is too low, by up to about half where that atom is much the lighter. The layer is held still too, so the stretch of a heavy atom's bond to one of its light atoms can be several times too low. The layer's copies are spectators, and whatever the equation names is added to them. Every structure has that same count, which stay whole on the slab but are arranged anew, and its energy is taken against the layer alone, as its own search arranged it, which needn't be the lowest way. What is added can squeeze the spectators into the rest of a small cell, which can cost more than on a wide face at this coverage. Only a metal atom that is added, bare or in a complex, may bond to spectators, and not if one of its ligands is their like. Any other bond to one counts as another species, and so as another step. Whether such a layer would form, or last at a process's temperature, isn't tested here.", "the_layer_alone_in_rev-vdW-DF2": {"copies_by_their_bonds": {"C to 1 Mo (×2); C to 2 Mo (×4)": 2}}, "known_errors": ["Against 9 binding energies of H, O and small molecules on Ru, Rh and Ir, derived from measurements, the mean absolute error was 0.33 eV (29% of the mean size) in rev-vdW-DF2, 0.49 (43%) in r²SCAN+rVV10, 0.33 (29%) in optB88-vdW and 0.29 (25%) in RPBE. In rev-vdW-DF2, all of them were too strong. RPBE's error is mostly that of NH₃ and two alkanes, which it binds too weakly or not at all. In rev-vdW-DF2, 7 differences between them of over 0.2 eV (0.61 on average) were 25% off, and 100% had the right sign. So rev-vdW-DF2 missed our pass mark (0.2 eV and 25%, with differences under 50% off and 85% right in sign). Trends between faces are barely tested. No measured case had a halogen, a precursor or a large ligand, or was on Mo or a compound.", "That check is of clean faces. Among spectators only two values were checked, water's binding among O on Ru and CO's barrier to burning among O on Rh (with 0.44 of a layer, against the measured 0.5), and the mean absolute error was 0.18 eV (20% of the mean size) in rev-vdW-DF2, 0.33 (37%) in r²SCAN+rVV10, 0.18 (21%) in optB88-vdW and 0.27 (30%) in RPBE. These are too few for a pass.", "A lower arrangement may exist. A fragment that is no step's reactant has seldom had such a start.", "Of 161 random states and tops on covered faces, a search twice as long from another seed found one lower by over 0.1 eV for 29 (18%), by 1.12 eV at most, and only a higher one for 25. It found one for 1 of the 2 that had none.", "In 14 random cases with no spin in the narrower cells, VASP's r²SCAN+rVV10 gave the saddles' heights over their two ends within 0.008 eV of this program's on average (1.0% of their mean size), and 0.04 eV at worst."], "search": "The learned potential PET-MAD relaxed 65 starts, and then 32 changes to the lowest. Some were set aside, as a spectator broke up (2 starts); it bonded to a spectator (1 start). Another learned potential relaxed the lowest again. DFT relaxed 4 of the proposed structures.", "reaction": "H2O(g) → O* + H2(g)", "its_energy_eV": {"covered": {"rev-vdW-DF2": -1.97, "r²SCAN+rVV10": -2.08, "optB88-vdW": -2.07, "RPBE": -1.67, "range": "0.41 eV, 21% of their mean size (0.11 eV without RPBE)", "signs": "agree"}, "clean": {"rev-vdW-DF2": -1.82, "r²SCAN+rVV10": -1.94, "optB88-vdW": -1.89, "RPBE": -1.43}}, "rise_from_the_clean_face_eV": {"rev-vdW-DF2": -0.15, "r²SCAN+rVV10": -0.13, "optB88-vdW": -0.19, "RPBE": -0.24, "range": "0.11 eV, 62% of their mean size (0.06 eV without RPBE)", "signs": "agree"}, "in_rev-vdW-DF2": {"bonded": "O to 2 Mo", "bonded_on_the_clean_face": "O to 3 Mo", "bonds_to_the_slab_Å": {"O1–Mo(s)": [1.9, 1.99]}, "bader_charge_e": -1.03, "work_function_eV": {"the_layer_alone": 3.82, "with_it": 3.94}, "wavenumbers_cm-1": "167 383 592", "to_the_nearest_spectators_Å": ["O1–H(l) 2.51", "O1–H(l) 2.75"], "structure_Å": "O1 0.00 0.00 1.37; Mo(s) -1.01 -0.87 0.02; Mo(s) 1.40 0.50 0.05; H(l) 1.97 1.05 2.52; H(l) -1.67 2.19 1.52"}, "notes": ["Some of the clean face's values are from a cell of another width."], "run_times": ["a search for a fragment's layers with the learned potential PET-MAD (207 atoms): 6,317 s on 16 vCPUs (AMD EPYC).", "anneals by molecular dynamics, and relaxations with a learned potential, and not DFT (123 atoms): 147 s on one shared H100.", "relaxations with a learned potential, and not DFT, 2 runs (123 to 124 atoms): 1 to 2 s each on one shared H100.", "rev-vdW-DF2 relaxation of a slab in our DFT code, 9 runs (123 to 124 atoms): 201 to 921 s each on 16 vCPUs (AMD EPYC, Intel Xeon).", "rev-vdW-DF2 single point on a slab in our DFT code, with a search for lower electronic states, 4 runs (123 to 124 atoms): 87 to 1,463 s each on 16 vCPUs (AMD EPYC, Intel Xeon).", "a search for a fragment's poses with the learned potential PET-MAD (100 atoms): 98 s on 16 vCPUs (Intel Xeon).", "a search for a fragment's poses among spectators with the learned potential PET-MAD (124 atoms): 553 s on 16 vCPUs (Intel Xeon).", "r²SCAN+rVV10 single point on a slab in our DFT code, with a search for lower electronic states, 2 runs (123 to 124 atoms): 324 to 491 s each on 16 vCPUs (Intel Xeon).", "optB88-vdW single point on a slab in our DFT code, with a search for lower electronic states, 2 runs (123 to 124 atoms): 79 to 144 s each on 16 vCPUs (AMD EPYC, Intel Xeon).", "RPBE single point on a slab in our DFT code, with a search for lower electronic states, 2 runs (123 to 124 atoms): 43 to 167 s each on 16 vCPUs (AMD EPYC, Intel Xeon).", "rev-vdW-DF2 force constants of an adsorbate by finite differences in our DFT code (124 atoms): 471 s on 16 vCPUs (Intel Xeon)."]}